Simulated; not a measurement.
{"formula": "TiTa5Mn6", "space_group": "Cmmm", "property": "relaxed structure and formation energy", "method": {"name": "r²SCAN", "program": "dft", "known_error": "On alloys and other crystals with few anions or none in our tests, it missed measured formation enthalpies by 0.05 eV per atom and volumes by 1.5% on average. Its competing phases and elements may have used any of our builds. Put on one zero, their energies agreed within 0.13 meV per atom in nine of ten, but about one magnetic run in fifty ended in another state."}, "notes": ["A learned potential took the relaxation's first steps, and DFT finished it. No distortion of lower symmetry was looked for, except any that an order of spins or orbitals brings, so the crystal may be unstable against one.", "The values with spin–orbit coupling rest on a further run, with no atom moved. All the others leave it out.", "The hull is built from a list of measured and predicted phases of these elements, in the same method. Most of those were relaxed by a learned potential and then loosely by DFT, which in a few left the potential's cell as it was.", "In our tests the cohesive energies of 22 transition metals missed by 0.4 eV per atom on average, and a compound carries its elements' errors in proportion.", "The states at the Fermi level are averaged over about 0.1 eV.", "A label such as Ta1 counts that element's sites, in the structure's order.", "The formation energy is relative to ω-Ti (lower in r²SCAN than its usual form), bcc Ta and antiferromagnetic δ-Mn (lower in r²SCAN than its usual form).", "Our list of phases has no other structure of this formula, so none was compared."], "structure": {"cell": {"a": 4.287, "b": 12.855, "c": 6.065}, "sites": [["Ti", "2a", 0, 0, 0], ["Ta", "2d", 0, 0, 0.5], ["Ta", "4i", 0, 0.3348, 0], ["Ta", "4j", 0, 0.3337, 0.5], ["Mn", "4l", 0, 0.5, 0.2498], ["Mn", "8n", 0, 0.1667, 0.2496]], "relaxed_in": "r²SCAN", "before_relaxation": {"source": "a calculated one from the Alexandria database", "space_group": "Cmmm", "cell": {"a": 4.313, "b": 12.933, "c": 6.094}, "sites": [["Ti", "2a", 0, 0, 0], ["Ta", "2d", 0, 0, 0.5], ["Ta", "4i", 0, 0.3348, 0], ["Ta", "4j", 0, 0.3337, 0.5], ["Mn", "4l", 0, 0.5, 0.2492], ["Mn", "8n", 0, 0.1665, 0.2492]]}}, "values": {"formation_energy_eV_per_atom": -0.135, "energy_above_hull_meV_per_atom": 0, "cohesive_energy_eV_per_atom": 5.45, "band_gap_eV": 0.0, "states_at_fermi_level_per_eV_per_atom": 0.4, "unenhanced_sommerfeld_coefficient_mJ_per_K2_per_mol_of_atoms": 0.94, "density_g_per_cm3": 12.74, "volume_Å3_per_atom": 13.93, "magnetic_order": "none", "formation_energy_with_spin_orbit_eV_per_atom": -0.143, "band_gap_with_spin_orbit_eV": 0.0, "states_at_fermi_level_with_spin_orbit_per_eV_per_atom": 0.33, "dimensions_of_bonding": 3, "is_polar": false, "nearest_neighbours_Å": {"Ta–Mn": 2.61, "Ti–Mn": 2.62}, "neighbours": {"Ti": "8 Mn at 2.62 Å and 6 Ta (4 at 3.02 and 2 at 3.03 Å)", "Ta1": "8 Mn at 2.63 Å, 4 Ta at 3.03 Å and 2 Ti at 3.03 Å", "Ta2": "8 Mn (2 at 2.61, 4 at 2.62 and 2 at 2.64 Å), 2 Ti at 3.02 Å and 4 Ta (2 at 3.03 and 2 at 3.06 Å)", "Ta3": "8 Mn (2 at 2.62 and 6 at 2.63 Å) and 6 Ta (4 at 3.03 and 2 at 3.04 Å)", "Mn1": "6 Ta (2 at 2.61, 2 at 2.62 and 2 at 2.63 Å), 2 Ti at 2.62 Å and 6 Mn (5 at 3.03 and 1 at 3.04 Å)", "Mn2": "1 Ti at 2.62 Å, 7 Ta (2 at 2.62, 4 at 2.63 and 1 at 2.64 Å) and 6 Mn (5 at 3.03 and 1 at 3.04 Å)"}, "lowest_mixture_of_other_formulas": [{"formula": "TaMn", "space_group": "Pm-3m", "share_of_atoms": 0.792, "formation_energy_eV_per_atom": -0.131, "structure_is_by_analogy": true}, {"formula": "Ti4TaMn5", "space_group": "P4/mmm", "share_of_atoms": 0.208, "formation_energy_eV_per_atom": -0.123, "structure_is_from": "Alexandria"}], "energy_above_that_mixture_meV_per_atom": -5}, "notes_on_the_results": {"notes": ["The relaxed crystal is itself among the listed phases, one from Alexandria.", "No lower state came from starting with parallel or opposed spins."]}, "run_times": {"relaxation_and_ground_state": ["The learned potential PET-OMat, first guess at the structure, which DFT may not use (12 atoms): 9 s on 4 vCPUs (AMD EPYC).", "r²SCAN single point, 11 runs (12 atoms): from 13 s (192 k-points, light settings) to 45 s (192 k-points, spin-polarised, light settings) on 4 vCPUs (AMD EPYC), summing to 6.1 min.", "r²SCAN single point, 5 runs (spin-polarised, light settings): from 13 s (12 atoms, 162 k-points) to 26 s (24 atoms, 96 k-points) on 16 vCPUs (AMD EPYC), summing to 99 s.", "r²SCAN relaxation, 4 runs (12 atoms): from 12 s (216 k-points, 5 steps) to 30 s (192 k-points, spin-polarised, 8 steps) on 16 vCPUs (AMD EPYC), summing to 81 s.", "r²SCAN single point (12 atoms, 162 k-points, spin-polarised, light settings): 74 s on 4 vCPUs (AMD EPYC).", "r²SCAN single point (12 atoms, 162 k-points, spin-polarised, light settings): 2.8 min on 16 vCPUs (AMD EPYC).", "r²SCAN single point, with its SCF unconverged (12 atoms, 162 k-points, spin-polarised, light settings): 7.5 min on 4 vCPUs (AMD EPYC).", "r²SCAN single point with band energies (12 atoms, 270 k-points, bands at 238 k-points): 23 s on 16 vCPUs (AMD EPYC).", "r²SCAN single point with density of states (12 atoms, 144 k-points, 1,152-point k-mesh for the density of states): 14 s on 16 vCPUs (AMD EPYC).", "r²SCAN+SOC single point with density of states (12 atoms, 144 k-points, 1,152-point k-mesh for the density of states): 44 s on 16 vCPUs (AMD EPYC).", "Together these used 2.9 vCPU-hours."]}}